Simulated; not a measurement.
{"formula": "La2YAgS5", "space_group": "Cmc2_1", "property": "electric field gradients and quadrupole couplings", "method": {"name": "r²SCAN", "program": "dft", "known_error": "In our tests on 74 crystals, 83 quadrupole couplings of various elements lay typically 10% from the measured ones, and within 25% four times in five, though small ones can be far off."}, "notes": ["The gradients are for atoms at rest. Vzz is the tensor's principal value of largest size. A coupling is the size of eQVzz/h, for the isotope's tabulated quadrupole moment Q (Stone, IAEA, INDC(NDS)-0833, 2021). A site's number counts its element's sites in the structure's order.", "The remaining notes are on the crystal's structure and ground state.", "r²SCAN puts Cu's and Ag's filled d levels too high, so such a compound's gap is typically 0.6 to 1.1 eV too narrow, and can close."], "caution": "Some of these results are doubtful; see the notes after them.", "structure": {"cell": {"a": 4.048, "b": 16.773, "c": 12.232}, "sites": [["Ag", "4a", 0, 0.027, 0], ["La", "4a", 0, 0.3743, 0.1668], ["La", "4a", 0, 0.3886, 0.7862], ["Y", "4a", 0, 0.3056, 0.4659], ["S", "4a", 0, 0.0008, 0.6954], ["S", "4a", 0, 0.1433, 0.4704], ["S", "4a", 0, 0.1944, 0.1215], ["S", "4a", 0, 0.2113, 0.8109], ["S", "4a", 0, 0.4528, 0.3911]], "relaxed_in": "r²SCAN", "starting_structure": "a calculated one from the Alexandria database"}, "values": {"sites": {"Ag": {"Vzz_1e21_V_per_m2": 14.9, "asymmetry": 0.22}, "La1": {"Vzz_1e21_V_per_m2": 5.75, "asymmetry": 0.83, "Vzz_axis": "at 76° to its shortest bond (to S)", "isotope": "139La", "quadrupole_coupling_size_MHz": 28.6, "highest_NQR_line_MHz": 5.68}, "La2": {"Vzz_1e21_V_per_m2": -10.3, "asymmetry": 0.36, "Vzz_axis": "along b (towards a neighbouring S)", "isotope": "139La", "quadrupole_coupling_size_MHz": 51.1, "highest_NQR_line_MHz": 10.8}, "Y": {"Vzz_1e21_V_per_m2": -4.35, "asymmetry": 0.63}, "S1": {"Vzz_1e21_V_per_m2": 2.36, "asymmetry": 0.04, "isotope": "33S", "quadrupole_coupling_size_MHz": 3.97, "highest_NQR_line_MHz": 1.98}, "S2": {"Vzz_1e21_V_per_m2": 2.13, "asymmetry": 0.86, "isotope": "33S", "quadrupole_coupling_size_MHz": 3.58, "highest_NQR_line_MHz": 2.0}, "S3": {"Vzz_1e21_V_per_m2": -1.57, "asymmetry": 0.15, "isotope": "33S", "quadrupole_coupling_size_MHz": 2.63, "highest_NQR_line_MHz": 1.32}, "S4": {"Vzz_1e21_V_per_m2": -3.18, "asymmetry": 0.12, "isotope": "33S", "quadrupole_coupling_size_MHz": 5.33, "highest_NQR_line_MHz": 2.67}, "S5": {"Vzz_1e21_V_per_m2": -3.61, "asymmetry": 0.61, "isotope": "33S", "quadrupole_coupling_size_MHz": 6.06, "highest_NQR_line_MHz": 3.21}}}, "ground_state": {"method": "r²SCAN", "program": "dft", "energy_above_hull_meV_per_atom": 42, "magnetic_order": "none"}, "notes_on_the_results": {"notes": ["Where the asymmetry is near 1, Vzz's sign and axis say little."]}, "run_times": {"this_property": ["r²SCAN single point with electric field gradients (18 atoms, 120 k-points): 48 s on 4 vCPUs (AMD EPYC)."]}}